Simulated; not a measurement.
{"formula": "Ag7Zn2Ga3", "space_group": "P2/m", "property": "electric field gradients and quadrupole couplings", "method": {"name": "r²SCAN", "program": "dft", "known_error": "In our tests on 74 crystals, 83 quadrupole couplings of various elements lay typically 10% from the measured ones, and within 25% four times in five, though small ones can be far off."}, "notes": ["The gradients are for atoms at rest. Vzz is the tensor's principal value of largest size. A coupling is the size of eQVzz/h, for the isotope's tabulated quadrupole moment Q (Stone, IAEA, INDC(NDS)-0833, 2021). A site's number counts its element's sites in the structure's order."], "caution": "Some of these results are doubtful; see the notes after them.", "values": {"sites": {"Ag1": {"Vzz_1e21_V_per_m2": -2.72, "asymmetry": 0.61}, "Ag2": {"Vzz_1e21_V_per_m2": null}, "Ag3": {"Vzz_1e21_V_per_m2": 1.88, "asymmetry": 0.38}, "Ag4": {"Vzz_1e21_V_per_m2": -4.0, "asymmetry": 0.49}, "Zn": {"Vzz_1e21_V_per_m2": -3.52, "asymmetry": 0.24, "isotope": "67Zn", "quadrupole_coupling_size_MHz": 10.4, "highest_NQR_line_MHz": 3.08}, "Ga1": {"Vzz_1e21_V_per_m2": -4.21, "asymmetry": 0.3, "Vzz_axis": "at 31° to its shortest bond (to Ag)", "isotope": "69Ga", "quadrupole_coupling_size_MHz": 17.4, "highest_NQR_line_MHz": 8.83}, "Ga2": {"Vzz_1e21_V_per_m2": -3.2, "asymmetry": 0.15, "Vzz_axis": "at 35° to its shortest bond (to Ag)", "isotope": "69Ga", "quadrupole_coupling_size_MHz": 13.2, "highest_NQR_line_MHz": 6.65}}}, "structure": {"cell": {"a": 5.269, "b": 2.861, "c": 13.498, "beta": 95.13}, "sites": [["Ag", "1a", 0, 0, 0], ["Ag", "2m", 0.29, 0, 0.834], ["Ag", "2n", 0.2179, 0.5, 0.1763], ["Ag", "2n", 0.2464, 0.5, 0.4856], ["Zn", "2n", 0.0886, 0.5, 0.673], ["Ga", "1e", 0.5, 0.5, 0], ["Ga", "2m", 0.4579, 0, 0.3388]], "relaxed_in": "r²SCAN", "starting_structure": "a calculated one from the Alexandria database"}, "ground_state": {"method": "r²SCAN", "program": "dft", "energy_above_hull_meV_per_atom": 92, "magnetic_order": "none"}, "notes_on_the_results": {"notes": ["In 10²¹ V/m², Vzz comes out as −0.8 (asymmetry 0.74) at Ag2. That isn't given as a value, since it changes much with the k-points.", "By Löwdin's projections, Ga1's p orbital along the axis of Vzz holds 0.99 electrons, and the two across it 0.83 each on average; Ga2's p orbital along the axis of Vzz holds 0.98 electrons, and the two across it 0.88 each on average. These counts move charge from anions to cations, so they compare only between sites with like neighbours, and to about 0.03 electron. In our tests an imbalance of under 0.2 electron followed the gradient poorly.", "At Ag1, Ag3, Ag4 and Zn, a coarser mesh of k-points may change the gradient by up to a quarter, or by 0.04 × 10²¹ V/m² where it is small."]}, "run_times": {"this_property": ["r²SCAN single point with electric field gradients, 2 runs (12 atoms): 23 s (432 k-points) and 44 s (960 k-points) on 16 vCPUs (Intel Xeon).", "r²SCAN single point (12 atoms, 432 k-points): 28 s on 16 vCPUs (Intel Xeon).", "Together these used 25 vCPU-minutes."]}}